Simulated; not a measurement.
{"step": "Si3H8* → SiH3SiH2* + SiH3*", "covered_by": "F*, 8 in the cell, or 5.1 a nm²", "face": "IrSi(011)", "about": "Part of a network of reactions for the thermal atomic layer deposition of IrSi on itself. The slab was cut from the crystal at rev-vdW-DF2's lattice (a = 5.556, b = 3.295, c = 6.265 Å), and is 7.4 Å thick, with its lowest 50% of atoms held and Si outermost. In rev-vdW-DF2 it had the lowest surface energy, by only 1 to 3%, of 38 endings of 9 low-index faces that aren't polar, each in its smallest cell, at chemical potentials midway between those of the film's equilibria with its two neighbouring solids. In rev-vdW-DF2's tests of this slab with Cl, CO and an adatom, a finer k-mesh than the energies' moved an energy of adsorption by up to 0.03 eV (1.6%), and more held layers by 0.07 eV (4.1%), where the percentages are of those energies' mean size.", "method": "Plane-wave PAW DFT in our DFT code. rev-vdW-DF2 made the structures and vibrations, from starts that learned potentials proposed, and r²SCAN+rVV10, optB88-vdW and RPBE are single points on those structures. optB88-vdW is close kin to rev-vdW-DF2, so their agreement shows little. RPBE has no dispersion, so it binds large fragments too weakly, to the slab and to each other. A star marks what is adsorbed. Energies are electronic, with no zero-point energy unless they say so. PET-MAD ran with D3 dispersion. The slab is Ir48Si48, with its lowest 48 atoms held, in a cell of 1.57 nm² by 25 Å, with a dipole correction. Its k-mesh is 2×2 shifted for structures and 2×2 shifted for energies, which are extrapolated from a Gaussian smearing of 0.2 eV. Each energy had a search for lower electronic states. rev-vdW-DF2's also tested for a magnet, and the other methods have spin only where it found one. In a bond or a structure the slab's atoms are marked (s) and the layer's (l), and z is from the slab's highest atom under the layer alone. Atoms count as bonded within 1.22 times the sum of their covalent radii plus 0.1 Å, and hollows of different stacking aren't told apart. Wavenumbers are with the slab held still, so by the reduced mass the stretch of a bond to one of its atoms is too low, by up to about half where that atom is much the lighter. The layer is held still too, so the stretch of a heavy atom's bond to one of its light atoms can be several times too low. The layer's copies are spectators, and whatever the equation names is added to them. Every structure has that same count, which stay whole on the slab but are arranged anew, and its energy is taken against the layer alone, as its own search arranged it, which needn't be the lowest way. What is added can squeeze the spectators into the rest of a small cell, which can cost more than on a wide face at this coverage. Only a metal atom that is added, bare or in a complex, may bond to spectators, and not if one of its ligands is their like. Any other bond to one counts as another species, and so as another step. Whether such a layer would form, or last at a process's temperature, isn't tested here. Each reactant and product is at its lowest found, in a cell of its own with the whole layer. But Si3H8* was sought by landing the free molecule, so a lower form may lie behind a barrier. A path may pass through such a form, and the values still count from the given one.", "the_layer_alone_in_rev-vdW-DF2": {"copies_by_their_bonds": {"F to 1 Si": 8}}, "search": "The learned potential PET-MAD began 36 scans and 80 guesses with the bonds half made, and refined the lowest. DFT tried 1 of its lowest paths, and a lower one may exist. Moves between sites, of the spectators too, are taken to be faster than the step.", "known_errors": ["Against 15 barriers of small molecules on Ru, Rh, Ir and NiAl, derived from measurements (three are those of functionals that match molecular beams, one of them RPBE), the mean absolute error was 0.41 eV (46% of the mean size) in rev-vdW-DF2, 0.50 (55%) in r²SCAN+rVV10, 0.35 (39%) in optB88-vdW and 0.16 (18%) in RPBE. On average rev-vdW-DF2 put the 7 from the gas 0.56 eV (77%) too low, the 5 splittings on the surface 0.29 eV (31%) too low and the 3 recombinations 0.28 eV (22%) too high. In rev-vdW-DF2, 29 differences between them of over 0.2 eV (0.87 on average) were 58% off, and 86% had the right sign. So rev-vdW-DF2 missed our pass mark (0.2 eV and 25%, with differences under 50% off and 85% right in sign). RPBE met it. Trends between faces are barely tested. No measured case had a halogen, a precursor or a large ligand, or was on Mo or a silicide.", "That check is of clean faces. Among spectators only two values were checked, water's binding among O on Ru and CO's barrier to burning among O on Rh (with 0.44 of a layer, against the measured 0.5), and the mean absolute error was 0.18 eV (20% of the mean size) in rev-vdW-DF2, 0.33 (37%) in r²SCAN+rVV10, 0.18 (21%) in optB88-vdW and 0.27 (30%) in RPBE. These are too few for a pass.", "A lower arrangement may exist. A fragment that is no step's reactant has seldom had such a start.", "Of 161 random states and tops on covered faces, a search twice as long from another seed found one lower by over 0.1 eV for 29 (18%), by 1.12 eV at most, and only a higher one for 25. It found one for 1 of the 2 that had none.", "In 14 random cases with no spin in the narrower cells, VASP's r²SCAN+rVV10 gave the saddles' heights over their two ends within 0.008 eV of this program's on average (1.0% of their mean size), and 0.04 eV at worst."], "outcome": "On the lowest proposed path DFT couldn't converge this step's saddle, so the barrier is only an estimate, which may be too high or too low. The top is no stationary point: DFT relaxed it with its reacting coordinates held where PET-MAD's path was highest, and with springs on any other bond within the adsorbate that was about to part. ", "reaction_energy_eV": {"covered": {"rev-vdW-DF2": -2.76, "r²SCAN+rVV10": -3.33, "optB88-vdW": -2.28, "RPBE": -2.12, "range": "1.21 eV, 46% of their mean size (1.05 eV without RPBE)", "signs": "agree"}}, "in_rev-vdW-DF2": {"apart": {"Si3H8*": "H to 1 Ir (×2)", "SiH3SiH2*": "Si to 2 Ir; H to 1 Ir (×2); Si to 1 Ir", "SiH3*": "Si to 2 Ir; H to 1 Ir"}, "at_the_top": {"bonds_to_the_slab_Å": {"Si1–Ir(s)": [2.41, 2.61], "Si1–Si(s)": [2.85], "H2–Ir(s)": [1.65], "Si5–Ir(s)": [2.43, 2.7], "H7–Ir(s)": [1.74]}, "own_bonds_Å": {"Si1–H2": 1.78, "Si1–H3": 1.49, "Si1–H4": 1.48, "Si5–H6": 1.49, "Si5–H7": 1.77, "Si5–Si8": 2.46, "Si8–H9": 1.49, "Si8–H10": 1.49, "Si8–H11": 1.5}, "bader_charge_e": 1.04, "bader_charges_e": {"Si1": 1.92, "Si5": 1.15, "Si8": 2.13}, "work_function_eV": {"the_layer_alone": 6.68, "with_it": 6.0}, "wavenumbers_cm-1": "192i 58 87 134 143 188 205 232 299 313 328 457 490 495 513 533 553 620 733 843 850 911 949 957 982 1457 1881 2141 2155 2169 2171 2188 2203", "to_the_nearest_spectators_Å": ["H6–F(l) 2.45", "Si8–F(l) 2.74", "Si8–F(l) 2.96"], "structure_Å": "Si1 0.00 0.00 1.47; H2 1.16 0.98 0.54; H3 1.27 -0.51 2.06; H4 -0.64 0.81 2.54; Si5 -0.30 -3.05 1.69; H6 -1.54 -3.51 2.38; H7 -0.46 -4.44 0.61; Si8 1.46 -3.65 3.32; H9 2.70 -4.19 2.71; H10 1.80 -2.58 4.30; H11 0.76 -4.78 4.01; Ir(s) -1.40 -1.45 -0.18; Ir(s) 0.12 0.97 -0.73; Si(s) -2.37 0.82 0.11; Ir(s) 0.49 -3.56 -0.55; F(l) -3.81 -2.82 1.76; F(l) 2.83 -2.06 1.56; F(l) 1.45 -6.05 1.58"}}, "notes": ["The clean face's top is no saddle.", "Past the top further bonds part, to give SiH3SiH* + SiH2* + 2 H*, so the path doesn't end at the equation's products.", "In RPBE the reactant lies above the free molecule at this structure, so barriers and rates from that state mean little there."], "doubts": ["The barrier to getting through the layer from the gas has no estimate here, and may be what limits this step.", "Some of these results are doubtful; see the notes after them."], "notes_on_the_results": {"doubts": ["In rev-vdW-DF2 2 of 4 starts of Si3H8* didn't stay as they were. The lowest of those became SiH3SiH2SiH2* + H*, 0.50 eV below the given state, which may be short-lived.", "On PET-MAD 23 of 56 starts of Si3H8* broke up, so it may split where it reaches the slab, as most of those starts put it in a ready hole in the layer. Its state is only the lowest that stayed whole.", "SiH3SiH2* is 0.24 eV higher in rev-vdW-DF2 in the lowest pose found with no bond past the usual limit.", "The top, with the layer, moves an atom of the slab by about 1.0 Å, so it doesn't simply lie on the face as that was cut."]}, "run_times": ["a search for a fragment's layers with the learned potential PET-MAD (120 atoms): 2,787 s on 16 vCPUs (AMD EPYC).", "anneals by molecular dynamics, and relaxations with a learned potential, and not DFT (104 atoms): 129 s on one shared H100.", "relaxations with a learned potential, and not DFT (104 atoms): 2 s on one shared H100.", "rev-vdW-DF2 relaxation of a slab in our DFT code, 2 runs (104 atoms): 118 to 156 s each on 16 vCPUs (AMD EPYC, Intel Xeon).", "rev-vdW-DF2 single point on a slab in our DFT code, with a search for lower electronic states, 4 runs (104 to 115 atoms): 55 to 414 s each on 16 vCPUs (AMD EPYC, Intel Xeon).", "a search for a fragment's poses with the learned potential PET-MAD (107 atoms): 722 s on 16 vCPUs (AMD EPYC).", "a search for a step's saddles with the learned potential PET-MAD, 2 runs (107 to 115 atoms): 3,274 to 4,208 s each on 16 vCPUs (AMD EPYC).", "a search for a fragment's poses among spectators with the learned potential PET-MAD (115 atoms): 641 s on 16 vCPUs (Intel Xeon).", "rev-vdW-DF2 search for a saddle and its ends in our DFT code, with the learned potential PET-MAD choosing the steps (115 atoms): 10,413 s on 16 vCPUs (Intel Xeon).", "r²SCAN+rVV10 single point on a slab in our DFT code, with a search for lower electronic states, 2 runs (104 to 115 atoms): 221 to 236 s each on 16 vCPUs (Intel Xeon).", "optB88-vdW single point on a slab in our DFT code, with a search for lower electronic states, 2 runs (104 to 115 atoms): 58 to 94 s each on 16 vCPUs (AMD EPYC, Intel Xeon).", "RPBE single point on a slab in our DFT code, with a search for lower electronic states, 2 runs (104 to 115 atoms): 51 to 82 s each on 16 vCPUs (Intel Xeon).", "rev-vdW-DF2 force constants of an adsorbate by finite differences in our DFT code, 2 runs (115 atoms): 1,200 to 1,477 s each on 16 vCPUs (Intel Xeon)."]}